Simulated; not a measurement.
{"formula": "Na2Se", "space_group": "Fm-3m", "property": "an insulator's quasiparticle gap, with spin–orbit coupling", "method": {"name": "G₀W₀ with spin–orbit coupling, starting from the crystal as relaxed in r²SCAN+rVV10", "program": "dft", "run_in": "G₀W₀ with spin–orbit coupling", "as_run": ["G₀W₀ from r²SCAN, by the DFT code, on the structure that r²SCAN+rVV10 relaxed in the DFT code, with the screening's full dependence on frequency and without phonons. Each band edge is then moved as spin–orbit coupling moves it in r²SCAN."], "by_quantity": ["band gap, least direct gap: G₀W₀ from r²SCAN, plus r²SCAN's shift by spin–orbit coupling"], "in_general": "One step of many-body perturbation theory corrects the band edges, usually r²SCAN's. With elements beyond Ni, each then moves as spin–orbit coupling moves it in r²SCAN. Excitons and phonons are left out. On 23 heavy-atom crystals it missed measured gaps by 0.2 eV on average and 0.9 at worst, mostly too wide. Beyond those, CsF's was 0.8 too narrow. Copper's filled d levels make gaps about 1 eV too narrow, probably partly because our basis is incomplete. The DFT code calculates the quasiparticle levels, and r²SCAN's with and without the coupling. Our own scripts extrapolate the first in plane waves and k-points, interpolate them onto the crystal's denser bands, and add the coupling's effect.", "caveats": ["No parameter was fitted to measurement, but r²SCAN is G₀W₀'s usual start here because it came nearest to measured gaps in tests, which may have included this crystal."]}, "notes": ["G₀W₀ from r²SCAN, by the DFT code, on the structure that r²SCAN+rVV10 relaxed in the DFT code, with the screening's full dependence on frequency and without phonons. Each band edge is then moved as spin–orbit coupling moves it in r²SCAN."], "values": {"band_gap_by_G₀W₀_plus_r²SCAN's_shift_by_spin–orbit_coupling_in_eV": 4.11, "least_direct_gap_by_G₀W₀_plus_r²SCAN's_shift_by_spin–orbit_coupling_in_eV": 4.11, "excess_of_the_least_direct_gap_over_the_band_gap_by_G₀W₀_plus_r²SCAN's_shift_by_spin–orbit_coupling_in_eV": 0}, "structure": {"cell": {"a": 6.751}, "sites": [["Na", "8c", 0.25, 0.25, 0.25], ["Se", "4a", 0, 0, 0]], "relaxed_in": "r²SCAN+rVV10", "starting_structure": "a measured one from the Crystallography Open Database"}, "notes_on_the_results": {"notes": ["Band gap in G₀W₀, with spin–orbit coupling: 4.11 eV, direct, at Γ. Without the coupling the band gap is 4.22 eV. The steps and the error that follow are of that gap.", "In r²SCAN without rVV10, G₀W₀'s two edge states lie 2.70 eV apart. With bare exact exchange in place of r²SCAN's exchange and correlation they would lie 8.6 eV apart, so screening takes back 4.4 eV. The quasiparticles' weights Z are 0.77 at the top and 0.82 at the bottom.", "Convergence: 64 k-points, with the screening and the empty bands cut off at 100 eV, give an unconverged 3.97 eV. Extrapolating the mesh, from 27 and 64 points, changes that by +0.06 eV. Extrapolating the basis, by runs with harder PAW files and cutoffs of up to 400 eV on a coarser mesh, and by a remainder that is fitted to higher cutoffs in small cells, changes it by +0.20 eV. The numerical error is about ±0.07 eV, mostly from the k-mesh."], "on_the_method": {"caveats": ["The numerical error is about ±0.07 eV, mostly from the k-mesh."], "uncertainty_of_the_calculation": {"band gap": "0.07 eV"}}}, "run_times": {"this_calculation": ["G₀W₀@r²SCAN quasiparticle energies with their ground state, 6 runs (3 atoms): from 3 s (2×2×2 k-mesh, 192 bands, 100 eV screening cutoff) to 2.4 min (2×2×2 k-mesh, 1,414 bands, 400 eV screening cutoff) on 4 vCPUs, summing to 3.6 min.", "r²SCAN+rVV10 single point with band energies (3 atoms, 5×5×5 k-mesh, bands at 7 k-points): 3 s on 4 vCPUs (Intel Xeon).", "r²SCAN single point, 2 runs (3 atoms): 1 s (5×5×5 k-mesh) and 2 s (8×8×8 k-mesh) on 4 vCPUs.", "r²SCAN single point with band energies, 2 runs (3 atoms, 5×5×5 k-mesh): 2 s (bands at 47 k-points) and 2 s (bands at 9 k-points) on 4 vCPUs (Intel Xeon).", "r²SCAN+SOC single point with band energies (3 atoms, 5×5×5 k-mesh, with a search for the band edges over many further k-points): 8 s on 4 vCPUs (Intel Xeon).", "Together these used 16 vCPU-minutes."]}}